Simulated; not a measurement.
{"formula": "CuAlGeTe4", "space_group": "I-4", "property": "orbital make-up of the electronic states", "method": {"name": "r²SCAN+rVV10, with Löwdin's projections of the states", "program": "our DFT code", "known_error": "In our tests on 61 crystals, our DFT code and VASP agreed within 0.05 eV on a centre and 1 point on a share nine times in ten, but another choice of orbitals often changes a share by 10 to 60% of itself, and typically moves a centre by 0.1 eV, or by 0.3 for an early metal's d and 0.7 for a metal's p."}, "notes": ["Our DFT code projects the states on free atoms' orbitals, made orthogonal by Löwdin's method, and our own script averages over energy, so counts and shares are approximate.", "A shell's centre is the mean energy of the middle 80% of its filled states, over all its element's atoms, and its marks are the means around their 10% and 90% points. Its count includes its share of the bonds, so a formally empty shell has one too.", "Energies are from the valence-band top, and states are counted down to −12 eV, or −17 for Al 3p, Ge 4s, Ge 4p, Te 5s and Te 5p. A shell may have gaps between its marks, so its centre is a mean and needn't be a level. Weight in a distant band can pull a mark far out, and the centre too.", "The shares of the highest filled and the lowest empty state are means over any states that are degenerate with them. Those within 0.3 eV can differ, since a flatter band nearby can outweigh that state.", "The rest of the states lies in shells that aren't named, such as most elements' outer s, or in no orbital, as between the atoms. Most metals' empty p shells aren't projected on, so their neighbours' counts and shares take in part of that weight.", "These states are calculated without spin–orbit coupling, which would split Te 5p, and could mix or swap the make-up of the band edges.", "The remaining notes are on the crystal's structure and ground state.", "r²SCAN+rVV10 puts Cu's and Ag's filled d levels too high, so such a compound's gap is typically 0.6 to 1.1 eV too narrow, and can close.", "With spin–orbit coupling a gap in r²SCAN+rVV10 is usually too narrow, so it needn't be nearer the real one than the gap without."], "values": {"filled_shells": {"Cu 3d": {"electrons_per_atom": 9.8, "centre_eV": -2.17, "lower_mark_eV": -3.2, "upper_mark_eV": -1.0}, "Al 3p": {"electrons_per_atom": 1.9, "centre_eV": null, "lower_mark_eV": null, "upper_mark_eV": -1.5}, "Ge 4s": {"electrons_per_atom": 1.5, "centre_eV": -9.47, "lower_mark_eV": -12.8, "upper_mark_eV": -5.9}, "Ge 4p": {"electrons_per_atom": 2.5, "centre_eV": null, "lower_mark_eV": null, "upper_mark_eV": -1.7}, "Te 5s": {"electrons_per_atom": 1.8, "centre_eV": -11.34, "lower_mark_eV": -12.7, "upper_mark_eV": -6.1}, "Te 5p": {"electrons_per_atom": 4.3, "centre_eV": -2.89, "lower_mark_eV": -5.6, "upper_mark_eV": -0.7}}, "shares_within_0.3_eV_of_the_valence_band_top_percent": {"Te 5p": 74, "Cu 3d": 18, "Ge 4p": 2, "Te 5s": 2, "Al 3p": 1, "the rest": 4}, "shares_within_0.3_eV_of_the_conduction_band_bottom_percent": {"Te 5p": 58, "Ge 4s": 22, "Cu 3d": 6, "Al 3p": 4, "Ge 4p": 1, "the rest": 8}, "shares_of_the_highest_filled_state_percent": {"Te 5p": 77, "Cu 3d": 17, "Te 5s": 1, "Ge 4p": 1, "the rest": 4}, "shares_of_the_lowest_empty_state_percent": {"Te 5p": 56, "Ge 4s": 23, "Cu 3d": 7, "Al 3p": 5, "the rest": 9}}, "structure": {"cell": {"a": 5.917, "c": 11.634}, "sites": [["Cu", "2a", 0, 0, 0], ["Al", "2c", 0, 0.5, 0.25], ["Ge", "2b", 0, 0, 0.5], ["Te", "8g", 0.2287, 0.2659, 0.8679]], "relaxed_in": "r²SCAN+rVV10", "starting_structure": "a calculated one, made by putting other elements into a structure from the Materials Project or the Crystallography Open Database and relaxing it with the learned potential PET-OMat"}, "ground_state": {"method": "r²SCAN+rVV10", "program": "our DFT code", "energy_above_hull_meV_per_atom": 0, "magnetic_order": "none"}, "notes_on_the_results": {"notes": ["Part of Al 3p lies far down, among the s bands, which pull its lower mark down to −11.9 eV, and can pull its centre too, which comes out at −5.16 eV, so neither is given as a value.", "Part of Ge 4p lies far down, among the s bands, which pull its lower mark down to −11.5 eV, and can pull its centre too, which comes out at −4.75 eV, so neither is given as a value."]}, "run_times": {"this_property": ["Our DFT code, r²SCAN+rVV10 single point with density of states (7 atoms, 6×6×6 k-mesh, 11×11×11 k-mesh for the density of states): 36 s on 16 vCPUs (AMD EPYC)."]}}